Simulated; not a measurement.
{"material": "amorphous SiO₂/largely crystalline HfO₂ with an oxide layer of 75% Ti and 25% Be", "family": "dipole layers between amorphous silica and largely crystalline hafnia", "design": {"dopant": "Ti", "codopant": "Be", "share": 25}, "added_cations_1e14_per_cm2": {"Be": 1.81, "Ti": 5.44}, "method": "Learned potentials made this structure. NEP89 quenched the two films, and PET-MAD relaxed them, and then, with every mass set to 25 u, melted the middle of the stack at 5000 K, held it at 3200 K for 4.5 ps, cooled it to 1400 K in 9 ps and then to 100 K, and relaxed it. r²SCAN at 500 eV (PAW, Γ point, dipole correction) then relaxed it for up to 12 steps, towards 0.12 eV/Å. Atoms tagged 0 stayed where the potentials put them, and those tagged 2 moved as one body. The undoped stacks' and crystalline oxides' values were calculated beforehand in the DFT code, with the same PAW files. A threshold shift is the vacuum step of a blank, which is the same stack with a layer of HfO₂, less this stack's.", "check_against_measurements": "This method missed its check: for six elements, differences between mean shifts were 0.32 V off, where 0.25 was allowed and predicting no change gives 0.44. That supports a large change's direction, and not its size. The other quantities are unchecked. No measured shift was compared for Be. Measured with Ti alone, in other stacks: about +0.25 V for 1 nm of its oxide (Maeng et al., Applied Physics Letters 96, 082905, 2010).", "limits": "There is no silicon channel, gate metal or fixed charge, and the layer was put at the interface by hand. The potentials have no explicit long-range electrostatics. PET-MAD's energies favour large dipoles more than r²SCAN's do, so it probably exaggerates differences between layers. The slab's free faces can set its gap. The melt's height is fixed by an assumed volume for each oxide, which the added thickness mostly repeats.", "note": "This is one small glass. Its step scatters from glass to glass by 0.6 to 1.2 V, depending on the layer, so only the mean of many is a prediction. A state's shares are as the DFT code divides it among the atoms, and another division would give other shares.", "zero_of_the_shifts": "The blank only adds HfO₂ to HfO₂, which should shift nothing, yet its vacuum step lies 0.26 ± 0.05 V from that of the stack with no layer, for an unknown cause. So the zero of these shifts is unsure by about that much, and those from the blank were mostly more negative than the measured ones. This layer's mean shift is negative from the blank and positive from the stack with no layer, so the calculation doesn't show which way it moves a threshold.", "threshold_shift_of_all_cells_V": {"mean": -0.066, "standard_error": 0.066, "cells": 126, "mean_from_the_stack_with_no_layer": 0.199}, "r2SCAN": {"vacuum_step_hafnia_less_silica_eV": -1.771, "slab_gap_eV": 3.094, "highest_filled_state_shares": {"Si": 0.02, "O": 0.95, "Hf": 0.03, "Be": 0.0, "Ti": 0.01}, "lowest_empty_state_shares": {"Si": 0.0, "O": 0.2, "Hf": 0.03, "Be": 0.0, "Ti": 0.76}, "threshold_shift_V": -0.534, "largest_force_left_eV_per_angstrom": 0.773, "dopants": {"Be": {"effective_coordination_number": 3.35, "oxygen_bond_angstrom": 1.601, "share_of_its_oxygens_on_Si": 0.67, "share_of_its_oxygens_on_Hf": 0.67}, "Ti": {"effective_coordination_number": 4.64, "oxygen_bond_angstrom": 1.892, "share_of_its_oxygens_on_Si": 0.38, "share_of_its_oxygens_on_Hf": 0.62}}, "Si_O_Si_bridges": 38, "oxygens_on_one_Si": 20, "O_O_bonds": 0}, "structure_from_the_learned_potentials": {"cell_angstrom": [10.5, 10.5, 29.0], "elements": "Si O Si Si Si O O Si O O Si O O O O O Si O Si O O O O Si O Si Si O O O O Si O O O Si Si Si O O O Si Si Si Si O Si O O O O O O Si O O Si O O O O O O O O O Si O O Si O O Hf Hf O O O O Hf O Hf O O O O O O O Hf O O O O Hf Hf O O O Hf Hf O O Hf Hf O O O Hf O O O O O O O Hf Hf O Hf O O O O O O O O Hf O Hf O Hf Hf O O Hf O Hf O Hf O Hf Hf O O O Be O O O Ti Ti O O O O O O Ti O O Ti Be O Ti Ti", "tags": "0001010000011000011101010110001101000011101101101010110000110100111010112122212111221112112122221221222122112211222122111122111212112112212211111111111111111111111111", "positions_angstrom": [[4.517, 4.554, 6.409], [3.075, 4.313, 7.103], [4.161, 9.939, 6.426], [5.0, 10.021, 11.508], [8.043, 7.101, 6.492], [4.327, 0.578, 10.459], [4.951, 3.144, 5.753], [3.866, 0.668, 8.907], [1.1, 3.578, 8.769], [8.564, 9.489, 8.858], [5.426, 1.963, 6.77], [9.692, 9.742, 11.424], [1.756, 3.518, 12.234], [9.339, 2.092, 8.498], [1.422, 2.11, 6.662], [8.844, 5.83, 5.896], [1.598, 0.598, 7.243], [4.253, 10.006, 12.96], [1.461, 7.576, 10.829], [7.086, 8.658, 13.859], [9.036, 8.365, 6.554], [6.578, 10.39, 11.757], [6.899, 2.22, 7.335], [8.957, 4.261, 15.571], [2.257, 0.732, 8.721], [4.365, 7.05, 10.685], [0.777, 10.104, 11.827], [7.51, 6.721, 7.99], [4.508, 1.939, 8.124], [8.569, 0.456, 6.601], [4.734, 8.512, 15.204], [9.646, 1.552, 14.407], [5.689, 4.797, 7.516], [2.909, 2.046, 14.186], [2.621, 10.382, 6.207], [6.006, 6.187, 8.288], [9.541, 4.578, 6.611], [8.461, 1.982, 7.116], [0.104, 7.459, 9.875], [5.465, 6.205, 9.81], [0.539, 1.054, 15.107], [9.264, 9.726, 7.39], [5.166, 5.331, 12.956], [6.189, 0.554, 16.561], [1.624, 3.633, 7.216], [2.814, 6.972, 10.155], [0.453, 2.639, 11.864], [5.227, 0.574, 5.955], [5.062, 7.787, 17.77], [0.638, 4.596, 6.352], [4.274, 6.418, 12.16], [5.017, 7.252, 7.568], [0.999, 7.083, 12.283], [4.242, 9.938, 14.578], [9.304, 4.631, 8.245], [4.519, 5.859, 5.418], [5.155, 7.275, 5.941], [0.322, 10.137, 7.435], [8.793, 0.21, 14.012], [8.012, 7.835, 11.574], [6.736, 7.377, 5.557], [3.301, 6.373, 15.909], [4.384, 8.617, 5.52], [4.37, 9.854, 8.066], [9.937, 2.407, 13.074], [10.022, 3.354, 10.729], [2.777, 3.478, 13.506], [8.979, 3.137, 6.094], [4.886, 8.57, 10.807], [10.008, 3.449, 9.13], [2.019, 4.35, 14.681], [1.152, 2.402, 17.63], [3.633, 2.999, 22.062], [5.466, 6.595, 19.365], [8.876, 1.588, 21.576], [3.635, 1.626, 23.536], [1.886, 4.117, 21.759], [5.287, 5.225, 17.675], [0.134, 3.002, 22.057], [7.626, 4.569, 16.393], [3.658, 9.251, 18.348], [4.246, 4.016, 13.096], [5.381, 1.588, 21.576], [3.631, 6.886, 23.507], [2.969, 3.0, 19.741], [0.164, 7.991, 19.866], [7.209, 7.172, 15.81], [1.888, 9.373, 21.748], [6.922, 3.847, 18.07], [0.131, 9.208, 15.986], [7.133, 4.447, 23.58], [7.261, 2.739, 19.987], [3.63, 4.444, 23.582], [0.136, 8.256, 22.028], [5.381, 5.595, 23.145], [8.882, 4.114, 21.765], [8.968, 2.632, 15.374], [3.639, 9.682, 23.566], [8.886, 0.332, 23.153], [7.626, 6.518, 13.657], [5.381, 4.114, 21.77], [0.135, 4.447, 23.574], [7.136, 8.253, 22.032], [5.655, 1.182, 19.456], [0.132, 6.886, 23.5], [5.379, 6.842, 21.554], [3.67, 5.56, 19.645], [8.79, 6.922, 19.421], [5.39, 9.371, 21.75], [1.886, 6.846, 21.549], [9.126, 8.037, 17.7], [7.369, 0.212, 19.496], [7.13, 1.628, 23.537], [0.138, 9.684, 23.566], [0.135, 1.628, 23.527], [8.855, 1.494, 19.517], [3.637, 8.254, 22.029], [7.13, 6.887, 23.508], [1.86, 6.476, 19.462], [5.198, 3.09, 18.98], [1.978, 4.967, 17.849], [8.872, 5.103, 14.204], [8.877, 6.843, 21.55], [7.14, 9.683, 23.571], [3.697, 0.32, 19.704], [0.184, 2.735, 19.959], [10.459, 0.22, 19.169], [1.885, 5.595, 23.138], [6.659, 5.306, 12.347], [7.131, 3.0, 22.063], [2.112, 0.028, 17.72], [8.577, 8.692, 15.696], [8.883, 5.594, 23.14], [8.965, 3.085, 18.144], [7.089, 7.905, 19.932], [5.388, 0.332, 23.154], [1.889, 1.59, 21.574], [1.835, 1.406, 19.406], [8.886, 9.372, 21.748], [1.889, 0.332, 23.152], [3.675, 8.055, 19.945], [0.362, 9.119, 18.014], [2.341, 1.59, 16.057], [2.734, 10.158, 15.211], [6.598, 1.918, 17.301], [7.497, 10.156, 16.39], [0.259, 7.95, 13.28], [5.173, 10.469, 17.726], [5.243, 0.579, 15.222], [10.32, 4.736, 16.43], [1.857, 5.474, 16.049], [0.116, 3.854, 18.242], [7.341, 5.507, 19.23], [10.472, 5.486, 19.283], [9.419, 7.755, 14.004], [3.574, 2.92, 16.855], [1.025, 1.149, 11.513], [0.854, 9.5, 13.357], [5.291, 6.997, 16.009], [5.593, 5.942, 14.418], [1.982, 7.878, 17.978], [3.782, 4.014, 18.32], [1.05, 9.988, 14.877], [1.739, 9.206, 10.901], [7.938, 9.59, 12.667], [9.092, 8.392, 10.233]]}, "structure_after_r2SCAN": {"cell_angstrom": [10.5, 10.5, 29.0], "elements": "Si O Si Si Si O O Si O O Si O O O O O Si O Si O O O O Si O Si Si O O O O Si O O O Si Si Si O O O Si Si Si Si O Si O O O O O O Si O O Si O O O O O O O O O Si O O Si O O Hf Hf O O O O Hf O Hf O O O O O O O Hf O O O O Hf Hf O O O Hf Hf O O Hf Hf O O O Hf O O O O O O O Hf Hf O Hf O O O O O O O O Hf O Hf O Hf Hf O O Hf O Hf O Hf O Hf Hf O O O Be O O O Ti Ti O O O O O O Ti O O Ti Be O Ti Ti", "tags": "0001010000011000011101010110001101000011101101101010110000110100111010112122212111221112112122221221222122112211222122111122111212112112212211111111111111111111111111", "positions_angstrom": [[4.517, 4.554, 6.409], [3.075, 4.313, 7.103], [4.161, 9.939, 6.426], [5.049, 10.097, 11.483], [8.043, 7.101, 6.492], [4.338, 0.629, 10.446], [4.951, 3.144, 5.753], [3.866, 0.668, 8.907], [1.1, 3.578, 8.769], [8.564, 9.489, 8.858], [5.426, 1.963, 6.77], [9.757, 9.815, 11.389], [2.029, 3.606, 11.901], [9.339, 2.092, 8.498], [1.422, 2.11, 6.662], [8.844, 5.83, 5.896], [1.598, 0.598, 7.243], [4.298, 10.15, 12.926], [1.506, 7.688, 10.846], [7.171, 8.926, 13.874], [9.036, 8.365, 6.554], [6.626, 10.491, 11.684], [6.899, 2.22, 7.335], [9.149, 4.523, 15.495], [2.257, 0.732, 8.721], [4.398, 7.12, 10.687], [0.825, 10.215, 11.805], [7.51, 6.721, 7.99], [4.508, 1.939, 8.124], [8.569, 0.456, 6.601], [4.729, 8.711, 15.162], [9.767, 1.855, 14.331], [5.689, 4.797, 7.516], [2.873, 2.344, 14.123], [2.621, 10.382, 6.207], [6.006, 6.187, 8.288], [9.541, 4.578, 6.611], [8.461, 1.982, 7.116], [0.153, 7.555, 9.882], [5.473, 6.246, 9.811], [0.592, 1.288, 15.15], [9.264, 9.726, 7.39], [5.291, 5.452, 12.927], [6.283, 0.851, 16.44], [1.624, 3.633, 7.216], [2.844, 7.053, 10.173], [0.633, 2.8, 11.777], [5.227, 0.574, 5.955], [5.147, 8.088, 17.722], [0.638, 4.596, 6.352], [4.335, 6.51, 12.17], [5.017, 7.252, 7.568], [1.02, 7.246, 12.305], [4.28, 10.138, 14.541], [9.304, 4.631, 8.245], [4.519, 5.859, 5.418], [5.155, 7.275, 5.941], [0.322, 10.137, 7.435], [8.899, 0.593, 13.789], [8.062, 7.944, 11.646], [6.736, 7.377, 5.557], [3.472, 6.468, 15.998], [4.384, 8.617, 5.52], [4.37, 9.854, 8.066], [10.334, 2.793, 13.158], [10.044, 3.414, 10.727], [2.896, 3.714, 13.29], [8.979, 3.137, 6.094], [4.939, 8.636, 10.805], [10.008, 3.449, 9.13], [2.132, 4.794, 14.221], [1.311, 2.682, 17.656], [3.663, 3.297, 22.006], [5.571, 6.909, 19.314], [8.906, 1.886, 21.52], [3.665, 1.924, 23.48], [1.916, 4.415, 21.703], [5.376, 5.501, 17.659], [0.164, 3.3, 22.001], [7.891, 4.925, 16.4], [3.742, 9.534, 18.269], [4.453, 4.08, 12.999], [5.412, 1.886, 21.52], [3.661, 7.184, 23.451], [3.142, 3.248, 19.743], [0.226, 8.283, 19.814], [7.231, 7.382, 15.796], [1.918, 9.671, 21.692], [6.987, 4.09, 17.917], [0.164, 9.474, 15.968], [7.164, 4.745, 23.524], [7.186, 3.032, 19.883], [3.66, 4.742, 23.526], [0.167, 8.555, 21.972], [5.412, 5.893, 23.089], [8.912, 4.412, 21.709], [9.038, 2.911, 15.275], [3.669, 9.981, 23.51], [8.916, 0.63, 23.097], [7.709, 6.746, 13.602], [5.411, 4.412, 21.714], [0.166, 4.745, 23.518], [7.166, 8.551, 21.976], [5.656, 1.471, 19.439], [0.163, 7.184, 23.444], [5.409, 7.14, 21.498], [3.771, 5.837, 19.608], [8.833, 7.175, 19.374], [5.421, 9.669, 21.694], [1.916, 7.144, 21.493], [9.192, 8.29, 17.684], [7.393, 0.536, 19.379], [7.161, 1.927, 23.481], [0.168, 9.982, 23.51], [0.165, 1.926, 23.471], [8.886, 1.795, 19.458], [3.668, 8.552, 21.973], [7.161, 7.185, 23.452], [1.904, 6.816, 19.398], [5.158, 3.152, 18.463], [1.971, 5.274, 18.008], [9.012, 5.376, 14.143], [8.908, 7.141, 21.494], [7.17, 9.982, 23.515], [3.743, 0.559, 19.675], [0.264, 3.045, 19.916], [10.502, 0.54, 19.114], [1.915, 5.893, 23.082], [6.78, 5.479, 12.319], [7.161, 3.298, 22.007], [2.189, 0.336, 17.67], [8.607, 8.858, 15.722], [8.913, 5.892, 23.084], [9.045, 3.37, 18.129], [7.133, 8.203, 19.882], [5.418, 0.63, 23.098], [1.919, 1.888, 21.518], [1.897, 1.677, 19.377], [8.916, 9.67, 21.692], [1.919, 0.63, 23.096], [3.716, 8.331, 19.881], [0.421, 9.417, 17.965], [2.348, 1.866, 15.974], [2.78, 10.422, 15.173], [6.824, 2.267, 16.927], [7.538, 10.371, 16.291], [0.329, 8.123, 13.325], [5.237, 10.858, 17.644], [5.267, 0.81, 15.141], [10.588, 4.834, 16.311], [2.25, 5.245, 15.968], [0.206, 4.168, 18.238], [7.394, 5.783, 19.165], [10.452, 5.784, 19.252], [9.467, 8.01, 14.017], [3.246, 3.768, 16.478], [1.029, 1.255, 11.47], [0.916, 9.686, 13.359], [5.303, 7.186, 15.964], [5.69, 6.116, 14.38], [2.056, 8.22, 17.94], [3.799, 4.409, 18.34], [1.103, 10.202, 14.868], [1.804, 9.313, 10.903], [8.016, 9.814, 12.647], [9.124, 8.437, 10.257]]}, "run_times": ["melt and quench of 2 cells with the learned potential PET-MAD, 64 runs (166 atoms): 2,324 to 5,666 s each on 4 vCPUs (AMD EPYC, Intel Xeon).", "r²SCAN relaxation, 128 runs (166 atoms): 115 to 806 s each on 16 vCPUs (AMD EPYC, Intel Xeon).", "HSE06 single point, 4 runs (166 atoms): 637 to 804 s each on 16 vCPUs (AMD EPYC, Intel Xeon)."]}